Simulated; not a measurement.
{"step": "Al(CH3)2F* → Al(CH3)F* + CH3*", "face": "γ-TiAl(110)", "about": "Part of a network of reactions for the thermal atomic layer deposition of TiAl on itself. The slab was cut from the crystal at rev-vdW-DF2's lattice (a = 2.808, c = 4.064 Å), and is 8.4 Å thick, with its lowest 57% of atoms held and Al outermost. Its indices are those of the usual four-atom cell, whose a is √2 times that one. In rev-vdW-DF2 it had the lowest surface energy, by only 1 to 3%, of 8 endings of 5 low-index faces that aren't polar, each in its smallest cell, at chemical potentials midway between those of the film's equilibria with its two neighbouring solids. In rev-vdW-DF2's tests of this slab with Cl, CO and an adatom, a finer k-mesh than the energies' moved an energy of adsorption by up to 0.02 eV (1.3%), a wider cell (where the site was the same) by 0.02 eV (1.4%), and more held layers by 0.09 eV (6.0%), where the percentages are of those energies' mean size. The film is taken to be this form of the crystal, though it may grow in another, or be amorphous. The clean slab has no moment in rev-vdW-DF2, but r²SCAN+rVV10 has a magnetic state that is 5 meV an atom lower, which isn't used.", "method": "Plane-wave PAW DFT in our DFT code. rev-vdW-DF2 made the structures and vibrations, from starts that learned potentials proposed, and r²SCAN+rVV10, optB88-vdW and RPBE are single points on those structures. optB88-vdW is close kin to rev-vdW-DF2, so their agreement shows little, and RPBE has no dispersion, so it binds large fragments too weakly. A star marks what is adsorbed. Each fragment is alone in its cell on a clean face, where a film that grows is crowded and rough. Energies are electronic, with no zero-point energy unless they say so. The slab is Al48Ti36, with its lowest 48 atoms held, in a cell of 1.37 nm² by 25 Å, with a dipole correction. Its k-mesh is 2×2 shifted for structures and 3×3 for energies, which are extrapolated from a Gaussian smearing of 0.2 eV. Each energy had a search for lower electronic states. rev-vdW-DF2's also tested for a magnet, and the other methods have spin only where it found one. Wavenumbers are with the slab held still, so by the reduced mass the stretch of a bond to one of its atoms is too low, by up to about half where that atom is much the lighter. Reactants and products are each at their lowest found, and apart, from runs that aren't among those timed here. Free molecules and solids were relaxed in rev-vdW-DF2 too, in cells and meshes of their own, and each method has one cutoff for them and the slab. Atoms count as bonded within 1.22 times the sum of their covalent radii plus 0.1 Å, and hollows of different stacking aren't told apart.", "search": "The learned potential PET-MAD began 18 scans and 40 guesses with the bonds half made, and refined the lowest, which it also tried at 24 other places. Another learned potential climbed from 32 copies of the lowest tops. DFT tried 2 of the lowest paths, and a lower one may exist. Moves between sites and conformers are taken to be faster than the step. One calculator jumped between all these structures, which is the likely cause of any warning on its trajectory's energy.", "known_errors": ["Against 15 barriers of small molecules on Ru, Rh, Ir and NiAl, derived from measurements (three are those of functionals that match molecular beams, one of them RPBE), the mean absolute error was 0.41 eV (46% of the mean size) in rev-vdW-DF2, 0.50 (55%) in r²SCAN+rVV10, 0.35 (39%) in optB88-vdW and 0.16 (18%) in RPBE. On average rev-vdW-DF2 put the 7 from the gas 0.56 eV (77%) too low, the 5 splittings on the surface 0.29 eV (31%) too low and the 3 recombinations 0.28 eV (22%) too high. In rev-vdW-DF2, 29 differences between them of over 0.2 eV (0.87 on average) were 58% off, and 86% had the right sign. So rev-vdW-DF2 missed our pass mark (0.2 eV and 25%, with differences under 50% off and 85% right in sign). RPBE met it. Trends between faces are barely tested. No measured case had a halogen, a precursor or a large ligand, or was on Mo or a silicide.", "In all 26 whole reactions that were checked against tabulated enthalpies (of metal halides, carbonyls and RuO₄), all four methods put the way from the gaseous precursor to the film too far uphill, by a mean 1.6 to 1.9 eV a molecule (47% to 57% of the mean size). Their spread doesn't show this error, and how it's shared among the steps is unknown.", "A random 162 steps were searched again on PET-MAD alone, about three times as hard and from another seed. In rev-vdW-DF2 its top was over 0.1 eV lower (about 14% of a typical barrier) in 24, and that much higher in 11. Only 10 of the lower ones were converged saddles that lead to the products, and those were at most 0.5 eV lower.", "As a test of the program alone, VASP made r²SCAN+rVV10 single points on the same structures for 1099 steps of smaller fragments without spin. Its barriers differed from our DFT code's by a mean 0.004 eV (0.6% of their mean size), and by at most 0.03."], "outcome": "The top is a saddle that was converged on DFT's forces, with a negative curvature along its mode. DFT relaxations from its two sides gave the structures before and after it. Those could stop at 0.05 eV/Å, so either may be a shelf and no true minimum.", "top_above_the_reactants_eV": {"rev-vdW-DF2": 0.06, "r²SCAN+rVV10": 0.09, "optB88-vdW": 0.06, "RPBE": 0.06, "range": "0.03 eV, of values near zero (0.03 eV without RPBE)"}, "top_above_the_free_molecule_eV": {"rev-vdW-DF2": -1.33, "r²SCAN+rVV10": -1.57, "optB88-vdW": -1.34, "RPBE": -0.62, "range": "0.95 eV, 78% of their mean size (0.24 eV without RPBE)", "signs": "agree"}, "reaction_energy_eV": {"rev-vdW-DF2": 0.03, "r²SCAN+rVV10": 0.12, "optB88-vdW": 0.01, "RPBE": -0.09, "range": "0.21 eV, of values near zero (0.11 eV without RPBE)", "signs": "differ, but only by RPBE's"}, "rates": {"about": "By transition-state theory, at kT/h over the highest in free energy of the top and the two sides, with no tunnelling, diffusion or count of equivalent paths. Where two fragments meet, a constant is per site, and is to be multiplied by both coverages. The adsorbate's atoms vibrate harmonically on a rigid slab, with imaginary modes and those under 50 cm⁻¹ raised to that, which understates the entropy of what is loosely bound.", "°C": [200, 300, 400], "forward": {"rev-vdW-DF2_zero_point_change_to_the_top_eV": 0.0, "rev-vdW-DF2_prefactor_over_the_top_at_300_°C_per_s": "5.0e+12", "log10_rate_constant_per_s": {"rev-vdW-DF2": [12.0, 12.2, 12.3], "r²SCAN+rVV10": [11.7, 11.9, 12.1], "optB88-vdW": [12.1, 12.2, 12.3], "RPBE": [12.1, 12.2, 12.3], "range": [0.4, 0.3, 0.2], "range_without_RPBE": [0.4, 0.3, 0.2]}}, "backward": {"rev-vdW-DF2_zero_point_change_to_the_top_eV": 0.01, "rev-vdW-DF2_prefactor_over_the_top_at_300_°C_per_s": "2.0e+11", "log10_rate_constant_per_s": {"rev-vdW-DF2": [10.9, 10.9, 11.0], "r²SCAN+rVV10": [11.5, 11.5, 11.4], "optB88-vdW": [10.7, 10.8, 10.9], "RPBE": [9.5, 9.8, 10.0], "range": [2.0, 1.7, 1.4], "range_without_RPBE": [0.8, 0.7, 0.5]}}, "from_the_gas": {"about": "Of an ideal gas that is trapped at every collision, and then either leaves or takes this step, on 15 sites a nm².", "collisions_per_site_and_s_at_10_Pa": [9300.0, 8400.0, 7800.0], "log10_chance_per_collision": {"rev-vdW-DF2": [0.0, 0.0, 0.0], "r²SCAN+rVV10": [0.0, 0.0, 0.0], "optB88-vdW": [0.0, 0.0, 0.0], "RPBE": [-0.1, -0.6, -1.2], "range": [0.1, 0.6, 1.2], "range_without_RPBE": [0.0, 0.0, 0.0]}}}, "in_rev-vdW-DF2": {"apart": {"Al(CH3)2F*": "Al to 4 Al and 1 Ti; C to 1 Al; F to 1 Al", "Al(CH3)F*": "Al to 4 Al and 1 Ti; F to 1 Al", "CH3*": "C to 1 Al"}, "along_the_path": {"before": {"eV_against_the_top_on_the_structures_mesh": -0.03, "parting_Al1–C2_Å": 2.2, "bonded": "Al to 3 Al and 1 Ti; C to 1 Al; F to 1 Al"}, "top": {"eV_against_the_top_on_the_structures_mesh": 0.0, "parting_Al1–C2_Å": 2.62, "bonded": "Al to 4 Al and 1 Ti; C to 1 Al; F to 1 Al"}, "after": {"eV_against_the_top_on_the_structures_mesh": -0.02, "parting_Al1–C2_Å": 3.11, "bonded": "Al to 4 Al and 1 Ti; C to 1 Al; F to 1 Al"}}, "at_the_top": {"bonds_to_the_slab_Å": {"Al1–Al(s)": [2.7, 2.75, 3.05, 3.09], "Al1–Ti(s)": [2.73], "C2–Al(s)": [2.07], "F10–Al(s)": [1.87]}, "own_bonds_Å": {"Al1–C6": 1.97, "Al1–F10": 1.88}, "bader_charge_e": -1.22, "bader_charges_e": {"Al1": 1.22, "C2": -0.77, "C6": -0.71, "F10": -0.97}, "work_function_eV": {"clean": 4.29, "with_it": 4.39}, "d_band_centre_of_the_bonded_atoms_when_clean_eV": 1.13, "largest_move_of_a_slab_atom_Å": 0.29, "wavenumbers_cm-1": "70i 72 95 100 115 148 165 171 210 223 336 408 424 559 620 642 651 656 1169 1179 1388 1392 1398 1410 2909 2926 2974 2998 3005 3011", "structure_Å": "Al1 0.00 0.00 1.48; C2 -1.88 1.62 2.32; H3 -2.87 2.11 2.41; H4 -1.95 0.74 2.99; H5 -1.14 2.32 2.73; C6 1.00 0.26 3.15; H7 1.84 -0.45 3.24; H8 0.34 0.10 4.02; H9 1.42 1.27 3.23; F10 -1.28 -1.32 1.87; Ti(s) 0.17 0.03 -1.25; Al(s) -1.89 -1.45 0.11; Al(s) 2.29 -1.37 -0.02; Al(s) -1.91 1.48 0.26; Al(s) 2.30 1.42 -0.02"}}, "notes": ["No barrier was sought between the gas and its adsorbed state.", "In r²SCAN+rVV10 the top lies below the reactants or the products, so the barrier is only the rise to the higher of those."], "run_times": ["a search for a fragment's poses with the learned potential PET-MAD (94 atoms): 1,514 s on 16 vCPUs (Intel Xeon).", "a search for a step's saddles with the learned potential PET-MAD (94 atoms): 1,718 s on 16 vCPUs (Intel Xeon).", "rev-vdW-DF2 search for a saddle and its ends in our DFT code, with the learned potential PET-MAD choosing the steps, 2 runs (94 atoms): 950 to 980 s each on 16 vCPUs (AMD EPYC, Intel Xeon).", "rev-vdW-DF2 relaxation of a slab in our DFT code (84 atoms): 24 s on 16 vCPUs (AMD EPYC).", "rev-vdW-DF2 single point on a slab in our DFT code, with a search for lower electronic states, 3 runs (84 to 94 atoms): 22 to 490 s each on 16 vCPUs (AMD EPYC).", "r²SCAN+rVV10 single point on a slab in our DFT code, with a search for lower electronic states, 2 runs (84 to 94 atoms): 85 to 140 s each on 16 vCPUs (AMD EPYC).", "optB88-vdW single point on a slab in our DFT code, with a search for lower electronic states, 2 runs (84 to 94 atoms): 35 to 77 s each on 16 vCPUs (AMD EPYC, Intel Xeon).", "RPBE single point on a slab in our DFT code, with a search for lower electronic states, 2 runs (84 to 94 atoms): 26 to 37 s each on 16 vCPUs (AMD EPYC).", "searches for saddles and their ends with a learned potential, and not DFT (94 atoms): 13 s on one shared H100.", "rev-vdW-DF2 force constants of an adsorbate by finite differences in our DFT code, 2 runs (94 atoms): 464 to 517 s each on 16 vCPUs (AMD EPYC)."]}